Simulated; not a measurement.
{"formula": "Sr2Ca2SbAsO", "space_group": "I4mm", "property": "Raman spectrum", "method": {"name": "harmonic modes at Γ, from force constants by displacements in r²SCAN+rVV10, and Born charges and Raman tensors by perturbation theory in r²SCAN, with Placzek's formula for a powder's areas at 532 nm and 300 K, off resonance", "program": "The DFT code, with our own scripts for the modes, their symmetries and their areas", "known_error": "In our tests on 40 insulators, half of 110 measured Raman lines were met within 1.4%, and nine in ten within 7%; the line of largest area was the one that is measured strongest in 8 of 10 crystals (whose spectra we took from memory), and no efficiency was set against a measured one."}, "notes": ["Strongest means of largest area. Widths aren't calculated, and a narrow line may stand taller.", "Only a few kinds of bond are examined in naming a mode's motion, so it may also stretch others.", "The values leave out spin–orbit coupling.", "The remaining notes are on the crystal's structure and ground state.", "The gap in r²SCAN+rVV10 is typically 20 to 30% too narrow, by our tests.", "With spin–orbit coupling a gap in r²SCAN+rVV10 is usually too narrow, so it needn't be nearer the real one than the gap without."], "caution": "Some of these results are doubtful; see the notes after them.", "structure": {"cell": {"a": 4.679, "c": 16.557}, "sites": [["Sr", "2a", 0, 0, 0], ["Sr", "2a", 0, 0, 0.3387], ["Ca", "4b", 0, 0.5, 0.1601], ["Sb", "2a", 0, 0, 0.7981], ["As", "2a", 0, 0, 0.5336], ["O", "2a", 0, 0, 0.1564]], "relaxed_in": "r²SCAN+rVV10", "starting_structure": "a calculated one from the Open Quantum Materials Database"}, "values": {"lines_allowed_by_symmetry": 12, "strongest_line_cm-1": 128, "strongest_line_percent_of_area": 42, "strongest_line_efficiency_1e-9_per_cm_per_sr": 250, "total_efficiency_1e-9_per_cm_per_sr": 610, "lines": [{"frequency_cm-1": 80, "symmetry": "E", "area_percent_of_strongest": 16, "kinetic_energy_and_motion": "Sr 54%, Sb 32%"}, {"frequency_cm-1": 96, "symmetry": "A1", "area_percent_of_strongest": 57, "kinetic_energy_and_motion": "Sr 77%"}, {"frequency_cm-1": 104, "symmetry": "E", "area_percent_of_strongest": 36, "kinetic_energy_and_motion": "Sr 47%, As 40%"}, {"frequency_cm-1": 128, "symmetry": "E", "area_percent_of_strongest": 100, "kinetic_energy_and_motion": "Sr 55%, Sb 24%"}, {"frequency_cm-1": 135, "symmetry": "A1", "area_percent_of_strongest": 1, "kinetic_energy_and_motion": "Sb 58%, Sr 31%"}, {"frequency_cm-1": 141, "symmetry": "E", "area_percent_of_strongest": "<1", "kinetic_energy_and_motion": "Ca 56%, Sb 18%, As 18%"}, {"frequency_cm-1": 148, "symmetry": "A1", "area_percent_of_strongest": 3, "kinetic_energy_and_motion": "As 71%, Sr 26%"}, {"frequency_cm-1": 152, "symmetry": "B1", "area_percent_of_strongest": "<1", "kinetic_energy_and_motion": "Ca 100%"}, {"frequency_cm-1": 180, "symmetry": "A1", "area_percent_of_strongest": 5, "kinetic_energy_and_motion": "Ca 41%, O 26%, Sr 24%"}, {"frequency_cm-1": 247, "symmetry": "E", "area_percent_of_strongest": "<1", "kinetic_energy_and_motion": "Ca 91%"}, {"frequency_cm-1": 307, "symmetry": "A1", "area_percent_of_strongest": 17, "kinetic_energy_and_motion": "O 61%, Ca 35%"}, {"frequency_cm-1": 341, "symmetry": "E", "area_percent_of_strongest": 2, "kinetic_energy_and_motion": "O 84%, Ca 16%; stretches Ca–O"}], "optical_modes_by_where_symmetry_allows_them": {"Raman": "B1", "Raman and infrared": "5A1 + 6E"}, "mean_electronic_permittivity": 7.08}, "ground_state": {"method": "r²SCAN+rVV10", "program": "dft", "energy_above_hull_meV_per_atom": 8, "magnetic_order": "none"}, "notes_on_the_results": {"notes": ["For the three strongest lines, the sites with at least 15% of the kinetic energy are: Sr2 (52%) and Sb (24%) in the E line at 128 cm⁻¹; Sr2 (76%) in the A1 line at 96 cm⁻¹; As (40%) and Sr1 (37%) in the E line at 104 cm⁻¹. An element's sites are numbered in the structure's order.", "With a least direct gap of only 1.32 eV in r²SCAN+rVV10, the Raman strengths are rough, and in our test a gap of 1.2 eV gave ZnO the wrong strongest line. They grow fast as a gap narrows, so any error in the gap shows in them, and a laser of 2.33 eV that is near the real gap, or above it, gives other strengths, by resonance.", "Polar modes are given at their transverse frequencies, with only the Raman area that is scattered within about 15 cm⁻¹ of those. Their longitudinal and oblique waves scatter at other frequencies, up to 387 cm⁻¹, and are left out of the lines, the total and the shares.", "A separate calculation of its harmonic spectrum, by frozen waves, found no imaginary mode at its own wavevectors."]}, "run_times": {"this_property": ["r²SCAN+rVV10 finite-difference Γ-point phonons with their ground state (7 atoms, 147 k-points): 77 s on 16 vCPUs (AMD EPYC).", "r²SCAN DFPT permittivity and Born charges with their ground state (7 atoms, 147 k-points, 588-point k-mesh for the density and further k-points of its own for the field's response): 59 s on 16 vCPUs (AMD EPYC).", "r²SCAN DFPT Raman tensors and χ⁽²⁾ with their ground state (7 atoms, 5×5×5 k-mesh, 14×14×14 k-mesh for the density and further k-points of its own for the field's response): 6.0 min on 16 vCPUs (AMD EPYC).", "Together these used 2.2 vCPU-hours."]}}